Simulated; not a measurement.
{"step": "HfCp(NH)* → Hf(Cp)* + NH*", "abbreviations": {"Cp": "cyclopentadienyl, C5H5"}, "face": "HfN(100)", "about": "Part of a network of reactions for the thermal atomic layer deposition of HfN on itself. The slab was cut from the crystal at rev-vdW-DF2's lattice (a = 4.529 Å), and is 6.9 Å thick, with its lowest 50% of atoms held and Hf and N outermost. In rev-vdW-DF2 it had the lowest surface energy of 6 endings with the film's own formula, of 6 low-index faces that aren't polar, each in its smallest cell. In rev-vdW-DF2's tests of this slab with Cl, CO and an adatom, a finer k-mesh than the energies' moved an energy of adsorption by up to 0.02 eV (1.1%), a wider cell (where the site was the same) by 0.01 eV (0.6%), and more held layers by 0.07 eV (3.0%), where the percentages are of those energies' mean size. Its low work function can bring the program's warning of density in the vacuum, but 7.5 Å more vacuum moved the energies of NH₃, NH₂ and Br by at most 0.001 eV (0.1% of their binding). Vibrations are taken on a rigid slab, so by the reduced mass the stretch of a bond to one of its N, other than H's, can be a quarter or more too low.", "method": "Plane-wave PAW DFT in our DFT code. rev-vdW-DF2 made the structures and vibrations, from starts that learned potentials proposed, and r²SCAN+rVV10, optB88-vdW and RPBE are single points on those structures. optB88-vdW is close kin to rev-vdW-DF2, so their agreement shows little, and RPBE has no dispersion, so it binds large fragments too weakly. A star marks what is adsorbed. Each fragment is alone in its cell on a clean face, where a film that grows is crowded and rough. Energies are electronic, with no zero-point energy unless they say so. The slab is Hf40N40, with its lowest 40 atoms held, in a cell of 1.03 nm² by 25 Å, with a dipole correction. Its k-mesh is 2×2 shifted for structures and 3×3 for energies, which are extrapolated from a Gaussian smearing of 0.2 eV. Each energy had a search for lower electronic states. rev-vdW-DF2's also tested for a magnet, and the other methods have spin only where it found one. Wavenumbers are with the slab held still, so by the reduced mass the stretch of a bond to one of its atoms is too low, by up to about half where that atom is much the lighter. Reactants and products are each at their lowest found, and apart, from runs that aren't among those timed here. Atoms count as bonded within 1.22 times the sum of their covalent radii plus 0.1 Å, and hollows of different stacking aren't told apart.", "search": "The learned potential PET-MAD began 18 scans and 40 guesses with the bonds half made, and refined the lowest, which it also tried at 24 other places. Another learned potential climbed from 32 copies of the lowest tops. DFT tried 2 of the lowest paths, and a lower one may exist. Moves between sites and conformers are taken to be faster than the step. One calculator jumped between all these structures, which is the likely cause of any warning on its trajectory's energy.", "known_errors": ["Against 15 barriers of small molecules on Ru, Rh, Ir and NiAl, derived from measurements (three are those of functionals that match molecular beams, one of them RPBE), the mean absolute error was 0.41 eV (46% of the mean size) in rev-vdW-DF2, 0.50 (55%) in r²SCAN+rVV10, 0.35 (39%) in optB88-vdW and 0.16 (18%) in RPBE. On average rev-vdW-DF2 put the 7 from the gas 0.56 eV (77%) too low, the 5 splittings on the surface 0.29 eV (31%) too low and the 3 recombinations 0.28 eV (22%) too high. In rev-vdW-DF2, 29 differences between them of over 0.2 eV (0.87 on average) were 58% off, and 86% had the right sign. So rev-vdW-DF2 missed our pass mark (0.2 eV and 25%, with differences under 50% off and 85% right in sign). RPBE met it. Trends between faces are barely tested. No measured case had a halogen, a precursor or a large ligand, or was on Mo or a silicide.", "In all 26 whole reactions that were checked against tabulated enthalpies (of metal halides, carbonyls and RuO₄), all four methods put the way from the gaseous precursor to the film too far uphill, by a mean 1.6 to 1.9 eV a molecule (47% to 57% of the mean size). Their spread doesn't show this error, and how it's shared among the steps is unknown.", "A random 162 steps were searched again on PET-MAD alone, about three times as hard and from another seed. In rev-vdW-DF2 its top was over 0.1 eV lower (about 14% of a typical barrier) in 24, and that much higher in 11. Only 10 of the lower ones were converged saddles that lead to the products, and those were at most 0.5 eV lower.", "As a test of the program alone, VASP made r²SCAN+rVV10 single points on the same structures for 1099 steps of smaller fragments without spin. Its barriers differed from our DFT code's by a mean 0.004 eV (0.6% of their mean size), and by at most 0.03."], "outcome": "The top is a saddle that was converged on DFT's forces, with a negative curvature along its mode. DFT relaxations from its two sides gave the structures before and after it. Those could stop at 0.05 eV/Å, so either may be a shelf and no true minimum.", "top_above_the_reactants_eV": {"rev-vdW-DF2": 2.4, "r²SCAN+rVV10": 2.39, "optB88-vdW": 2.36, "RPBE": 2.12, "range": "0.28 eV, 12% of their mean size (0.04 eV without RPBE)"}, "reaction_energy_eV": {"rev-vdW-DF2": 2.1, "r²SCAN+rVV10": 1.97, "optB88-vdW": 2.0, "RPBE": 1.51, "range": "0.59 eV, 31% of their mean size (0.13 eV without RPBE)", "signs": "agree"}, "rates": {"about": "By transition-state theory, at kT/h over the highest in free energy of the top and the two sides, with no tunnelling, diffusion or count of equivalent paths. Where two fragments meet, a constant is per site, and is to be multiplied by both coverages. The adsorbate's atoms vibrate harmonically on a rigid slab, with imaginary modes and those under 50 cm⁻¹ raised to that, which understates the entropy of what is loosely bound.", "°C": [200, 300, 400], "forward": {"rev-vdW-DF2_zero_point_change_to_the_top_eV": 0.0, "rev-vdW-DF2_prefactor_over_the_top_at_300_°C_per_s": "6.6e+12", "log10_rate_constant_per_s": {"rev-vdW-DF2": [-12.8, -8.3, -5.2], "r²SCAN+rVV10": [-12.7, -8.2, -5.1], "optB88-vdW": [-12.3, -7.9, -4.8], "RPBE": [-9.8, -5.8, -3.0], "range": [3.0, 2.5, 2.2], "range_without_RPBE": [0.5, 0.4, 0.4]}}, "backward": {"rev-vdW-DF2_zero_point_change_to_the_top_eV": -0.01, "rev-vdW-DF2_prefactor_over_the_top_at_300_°C_per_s": "1.6e+12", "log10_rate_constant_per_s": {"rev-vdW-DF2": [9.0, 9.6, 10.0], "r²SCAN+rVV10": [7.8, 8.6, 9.1], "optB88-vdW": [8.5, 9.1, 9.6], "RPBE": [5.9, 7.0, 7.8], "range": [3.1, 2.6, 2.2], "range_without_RPBE": [1.2, 1.0, 0.9]}}}, "in_rev-vdW-DF2": {"apart": {"HfCp(NH)*": "Hf to 4 Hf and 1 N; C to 1 Hf; N to 1 Hf", "Hf(Cp)*": "Hf to 4 Hf and 1 N", "NH*": "N to 1 Hf"}, "along_the_path": {"before": {"eV_against_the_top_on_the_structures_mesh": -2.37, "parting_Hf1–N12_Å": 2.01, "bonded": "Hf to 4 Hf and 1 N; C to 1 Hf; N to 1 Hf"}, "top": {"eV_against_the_top_on_the_structures_mesh": 0.0, "parting_Hf1–N12_Å": 3.17, "bonded": "Hf to 4 Hf and 1 N; N to 2 Hf"}, "after": {"eV_against_the_top_on_the_structures_mesh": -0.12, "parting_Hf1–N12_Å": 3.81, "bonded": "Hf to 4 Hf and 1 N; N to 2 Hf"}}, "at_the_top": {"bonds_to_the_slab_Å": {"Hf1–N(s)": [2.15], "Hf1–Hf(s)": [3.08, 3.09, 3.2, 3.25], "N12–Hf(s)": [2.1, 2.34]}, "own_bonds_Å": {"Hf1–C2": 2.51, "Hf1–C4": 2.5, "C2–C4": 1.42, "Hf1–C6": 2.49, "C4–C6": 1.42, "Hf1–C8": 2.51, "C6–C8": 1.43, "Hf1–C10": 2.52, "C2–C10": 1.42, "C8–C10": 1.42}, "bader_charge_e": -0.65, "bader_charges_e": {"Hf1": 1.05, "C2": -0.16, "C4": -0.15, "C6": -0.17, "C8": -0.17, "C10": -0.15, "N12": -1.37}, "work_function_eV": {"clean": 2.87, "with_it": 3.48}, "d_band_centre_of_the_bonded_atoms_when_clean_eV": 1.44, "moment_of_the_cell_μB": 0.21, "largest_move_of_a_slab_atom_Å": 0.32, "wavenumbers_cm-1": "122i 35 42 45 92 108 123 262 272 275 277 499 579 586 594 748 752 761 767 824 830 841 857 999 1001 1052 1053 1114 1246 1347 1357 1419 1421 3128 3131 3144 3145 3156 3261", "structure_Å": "Hf1 0.00 0.00 2.12; C2 0.78 0.09 4.50; H3 1.80 0.40 4.71; C4 -0.36 0.93 4.41; H5 -0.35 2.02 4.51; C6 -1.49 0.13 4.11; H7 -2.51 0.48 4.00; C8 -1.05 -1.23 4.04; H9 -1.67 -2.09 3.85; C10 0.35 -1.25 4.28; H11 0.99 -2.13 4.27; N12 0.61 3.08 1.71; H13 1.37 3.30 2.38; Hf(s) -1.98 0.88 -0.08; Hf(s) -0.87 -2.22 -0.01; Hf(s) 1.19 1.94 0.04; Hf(s) 2.18 -1.14 0.00; N(s) 0.12 -0.09 -0.03; Hf(s) 0.16 4.75 0.13"}}, "run_times": ["a search for a fragment's poses with the learned potential PET-MAD (93 atoms): 1,112 s on 16 vCPUs (Intel Xeon).", "a search for a step's saddles with the learned potential PET-MAD (93 atoms): 1,253 s on 16 vCPUs (Intel Xeon).", "rev-vdW-DF2 search for a saddle and its ends in our DFT code, with the learned potential PET-MAD choosing the steps (93 atoms): 2,895 s on 16 vCPUs (AMD EPYC).", "rev-vdW-DF2 relaxation of a slab in our DFT code (80 atoms): 41 s on 16 vCPUs (AMD EPYC).", "rev-vdW-DF2 single point on a slab in our DFT code, with a search for lower electronic states, 3 runs (80 to 93 atoms): 50 to 718 s each on 16 vCPUs (AMD EPYC, Intel Xeon).", "r²SCAN+rVV10 single point on a slab in our DFT code, with a search for lower electronic states, 2 runs (80 to 93 atoms): 185 to 3,255 s each on 16 vCPUs (AMD EPYC, Intel Xeon).", "optB88-vdW single point on a slab in our DFT code, with a search for lower electronic states, 2 runs (80 to 93 atoms): 68 to 1,010 s each on 16 vCPUs (AMD EPYC).", "RPBE single point on a slab in our DFT code, with a search for lower electronic states, 2 runs (80 to 93 atoms): 60 to 1,302 s each on 16 vCPUs (AMD EPYC, Intel Xeon).", "searches for saddles and their ends with a learned potential, and not DFT (93 atoms): 25 s on one shared H100.", "rev-vdW-DF2 force constants of an adsorbate by finite differences in our DFT code, 3 runs (93 atoms): 1,048 to 2,036 s each on 16 vCPUs (AMD EPYC, Intel Xeon)."]}